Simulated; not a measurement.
{"material": "NiAs₂ on diamond(001)", "family": "contacts to diamond", "design": {"semiconductor": "diamond", "face": "(001)", "contact": "NiAs2", "termination": null}, "name": "NiAs₂ on diamond(001)", "semiconductor": "diamond", "semiconductor_face": "(001)", "contact": "NiAs2", "contact_structure": "relaxed from COD 9012572", "contact_space_group": "Pnnm", "spin": "none, so any magnetic order is left out", "terminating_element": null, "segregated_element": null, "method": "Periodic cells of alternating semiconductor and contact, each with two interfaces and its own orientation of the contact, which takes the strain. The learned potential PET-MAD chose each cell's endings and arrangement. Our DFT code then relaxed all but the semiconductor's middle in r²SCAN (PAW, 480 eV). A barrier joins r²SCAN's Fermi level to the bulk's HSE06 band edges through the electrostatic potential in that middle, with spin–orbit coupling in the valence edge. It and the interface energy are means of the cell's two interfaces. The interface energy is against the bulk semiconductor and the strained contact, whose strain energy is the learned potential's, at the chemical potentials given, which are in the middle of any range that is left free, and against the pure element for any added atoms. That with no reservoir has each cell at the potentials that favour it least, of those that the two crystals allow. A relaxation has settled once its forces are under 0.12 eV/Å and the next step promises under 0.03 eV, or once they are under 0.35 eV/Å and two steps have gained under 0.03 eV.", "check_against_measurements": {"summary": "This method failed its comparison with measurements on such contacts. Against published hole barriers of 38 contacts on bare or terminated diamond, it was 0.62 eV off (root mean square), and 0.31 eV too high on average. The difference between two contacts or terminations was 0.66 eV off, which ties with the 0.67 eV of predicting none. Compounds and interface energies are unchecked. That comparison came before terminated faces were made to keep their order, and a rerun of most of those cases was no better. The calculated gap is 5.30 eV, against a measured 5.47 (as quoted by Baumann and Nemanich, Journal of Applied Physics 83, 2072, 1998). So these values are this method's, and aren't known to be a real contact's.", "properties": {}}, "notes": ["with one cell, the barrier is that of the arrangement found, and another search could give a different one", "arsenic's chemical potential is against its layers as r²SCAN relaxed them, which lie much further apart than in grey arsenic", "every interface is clean and at 0 K; the search lets the outer 3 to 4 Å of each crystal mix, which for a reactive metal can take up most or all of the contact, as that may be only 11 Å thick", "the search is short and can miss the lowest arrangement, and the barriers have no image lowering or band bending", "the k-mesh is shifted to leave out the zone's centre, so states at a band's very edge aren't sampled; a negative barrier means that the Fermi level lies in the band, and its size is rough", "VASP supplied the band edges' small steps from the k-mesh to the true extrema, and the spin–orbit shift"], "electron_barrier_eV": 4.42, "hole_barrier_eV": 0.88, "hse06_band_gap_eV": 5.3, "interface_energy_J_per_m2": 2.99, "interface_energy_with_no_reservoir_J_per_m2": 3.08, "values_are": "means over the cells", "cells_without_a_result": 0, "barrier_standard_error_eV": 0.14, "barrier_standard_error_is": "from the 0.14 eV by which such a contact's cells usually scatter", "chemical_potentials_against_the_elements_eV": {"C": 0.0, "Ni": -0.42, "As": -0.21}, "cells": [{"contact_face": "(111)", "contact_strains_percent": [5.3, -5.4], "area_angstrom2": 38.0, "formula": "C120As20Ni11", "electron_barrier_eV": 4.42, "hole_barrier_eV": 0.88, "interface_energy_J_per_m2": 2.99, "k_mesh": [6, 4, 1], "largest_force_eV_per_angstrom": 0.238, "relaxation_settled": true, "thickest_mixed_layer_angstrom": 0.0, "contact_atoms": 31, "contact_atoms_over_3.6_angstrom_from_the_semiconductors": 17, "structure_from_the_learned_potential": {"lattice_angstrom": [[2.518, 5.035, 0.0], [-5.035, 5.035, 0.0], [-1.75, 1.8, 31.104]], "species": ["Ni", "Ni", "As", "Ni", "As", "As", "As", "C", "C", "C", "C", "C", "C", "C", "C", "C", "C", "C", "C", "C", "C", "C", "C", "C", "C", "C", "C", "C", "C", "C", "C", "C", "C", "C", "C", "C", "C", "C", "C", "C", "C", "C", "C", "C", "C", "C", "C", "C", "C", "C", "C", "C", "C", "C", "C", "C", "C", "C", "C", "C", "C", "C", "C", "C", "C", "C", "C", "C", "C", "C", "C", "C", "C", "C", "C", "C", "C", "C", "C", "C", "C", "C", "C", "C", "C", "C", "C", "C", "C", "C", "C", "C", "C", "C", "C", "C", "C", "C", "C", "C", "C", "C", "C", "C", "C", "C", "C", "C", "C", "C", "C", "C", "C", "C", "C", "C", "C", "C", "C", "C", "C", "C", "C", "C", "C", "C", "C", "As", "As", "As", "As", "Ni", "Ni", "Ni", "As", "As", "Ni", "As", "As", "Ni", "As", "As", "Ni", "As", "As", "Ni", "As", "As", "Ni", "As", "As"], "cartesian_positions_angstrom": [[-3.895, 7.254, -13.011], [-0.016, 6.294, -11.703], [-2.647, 3.798, -11.653], [-2.52, 8.856, -11.658], [-2.296, 6.322, -11.584], [0.131, 3.951, -11.598], [-0.262, 1.03, -11.588], [0.001, 6.74, -9.744], [-2.513, 8.38, -9.726], [-0.003, 1.698, -9.714], [0.007, 3.316, -9.713], [-2.513, 3.317, -9.703], [-2.516, 6.762, -9.687], [-3.777, 6.377, -8.915], [-1.255, 8.722, -8.91], [-1.255, 3.688, -8.919], [-1.265, 1.352, -8.912], [-1.251, 6.386, -8.907], [1.263, 3.682, -8.906], [-3.774, 5.031, -8.095], [1.258, 5.035, -8.096], [-1.255, 5.034, -8.097], [-1.257, 2.518, -7.919], [-1.25, 7.555, -7.914], [1.261, 2.512, -7.914], [-2.515, 5.031, -7.17], [0.004, 5.037, -7.173], [-5.034, 5.04, -7.173], [-2.513, 2.516, -7.063], [-2.511, 7.547, -7.066], [0.0, 2.523, -7.067], [-2.519, 3.788, -6.225], [0.001, 3.795, -6.226], [-2.517, 8.826, -6.234], [0.004, 6.276, -6.223], [0.001, 1.249, -6.23], [-2.519, 6.276, -6.225], [-3.779, 3.791, -5.339], [1.262, 3.796, -5.339], [1.264, 6.283, -5.338], [-1.259, 3.795, -5.34], [-1.258, 6.277, -5.34], [-3.778, 6.277, -5.337], [-1.258, 2.521, -4.456], [-1.258, 7.551, -4.458], [1.258, 2.52, -4.457], [-3.777, 5.033, -4.443], [-1.26, 5.036, -4.442], [1.26, 5.04, -4.443], [0.0, 0.0, -3.561], [0.0, 2.518, -3.561], [0.0, 5.036, -3.561], [0.0, 7.553, -3.561], [-2.518, 5.036, -3.561], [-2.518, 7.553, -3.561], [0.0, 1.259, -2.67], [0.0, 3.777, -2.67], [0.0, 6.294, -2.67], [-2.518, 3.777, -2.67], [-2.518, 6.294, -2.67], [-2.518, 8.812, -2.67], [-1.259, 8.812, -1.78], [-3.777, 6.294, -1.78], [1.259, 3.777, -1.78], [-1.259, 1.259, -1.78], [-1.259, 3.777, -1.78], [-1.259, 6.294, -1.78], [-3.777, 5.036, -0.89], [-3.777, 7.553, -0.89], [1.259, 5.036, -0.89], [-1.259, 2.518, -0.89], [-1.259, 5.036, -0.89], [-1.259, 7.553, -0.89], [0.0, 7.553, 0.0], [-2.518, 5.036, 0.0], [-2.518, 7.553, 0.0], [0.0, 0.0, 0.0], [0.0, 2.518, 0.0], [0.0, 5.036, 0.0], [-2.518, 3.777, 0.89], [-2.518, 6.294, 0.89], [-2.518, 8.812, 0.89], [0.0, 1.259, 0.89], [0.0, 3.777, 0.89], [0.0, 6.294, 0.89], [-1.259, 1.259, 1.78], [-1.259, 3.777, 1.78], [-1.259, 6.294, 1.78], [-1.259, 8.812, 1.78], [-3.777, 6.294, 1.78], [1.259, 3.777, 1.78], [-1.259, 2.518, 2.67], [-1.259, 5.036, 2.67], [-1.259, 7.553, 2.67], [-3.777, 5.036, 2.67], [-3.777, 7.553, 2.67], [1.259, 5.036, 2.67], [0.0, 0.0, 3.561], [0.0, 2.518, 3.561], [0.0, 5.036, 3.561], [-2.518, 2.518, 3.561], [-2.518, 5.036, 3.561], [-2.518, 7.553, 3.561], [-0.006, 1.259, 4.401], [-0.003, 6.293, 4.407], [-2.518, 6.294, 4.402], [-2.521, 8.812, 4.499], [-2.525, 3.777, 4.503], [-0.002, 3.776, 4.501], [-3.777, 6.3, 5.246], [-1.262, 6.296, 5.259], [-1.264, 1.258, 5.252], [-1.264, 8.819, 5.426], [1.257, 3.776, 5.428], [-1.263, 3.774, 5.429], [-1.254, 7.47, 6.24], [-3.79, 5.137, 6.238], [-3.778, 7.465, 6.246], [-1.273, 2.422, 6.243], [1.252, 5.124, 6.241], [-1.265, 5.123, 6.254], [-0.003, 2.056, 7.02], [-0.005, 5.499, 7.038], [-2.511, 7.117, 7.042], [-2.53, 5.496, 7.046], [-0.012, 0.435, 7.061], [-0.008, 7.114, 7.078], [-0.226, 2.482, 8.92], [-2.259, 7.783, 8.919], [-2.65, 4.86, 8.929], [0.128, 5.01, 8.988], [-2.52, 10.029, 8.992], [-2.506, 2.516, 9.037], [-3.658, 6.592, 10.347], [-2.552, 9.982, 11.335], [-2.294, 2.612, 11.417], [0.179, 5.343, 11.712], [0.128, 2.963, 11.896], [-2.142, 5.763, 12.003], [-3.5, 4.048, 12.889], [-2.298, 7.371, 13.836], [0.435, 5.136, 14.048], [0.386, 2.789, 14.219], [-4.7, 5.48, 14.385], [-1.966, 3.236, 14.6], [-0.767, 6.562, 15.551], [-2.124, 4.846, 16.431], [0.641, 2.617, 16.544], [-4.444, 5.266, 16.717], [-1.969, 7.998, 17.02], [0.803, 5.658, 17.101]]}, "structure_relaxed_in_r2scan": {"lattice_angstrom": [[2.518, 5.035, 0.0], [-5.035, 5.035, 0.0], [-1.63, 1.832, 31.081]], "species": ["Ni", "Ni", "As", "Ni", "As", "As", "As", "C", "C", "C", "C", "C", "C", "C", "C", "C", "C", "C", "C", "C", "C", "C", "C", "C", "C", "C", "C", "C", "C", "C", "C", "C", "C", "C", "C", "C", "C", "C", "C", "C", "C", "C", "C", "C", "C", "C", "C", "C", "C", "C", "C", "C", "C", "C", "C", "C", "C", "C", "C", "C", "C", "C", "C", "C", "C", "C", "C", "C", "C", "C", "C", "C", "C", "C", "C", "C", "C", "C", "C", "C", "C", "C", "C", "C", "C", "C", "C", "C", "C", "C", "C", "C", "C", "C", "C", "C", "C", "C", "C", "C", "C", "C", "C", "C", "C", "C", "C", "C", "C", "C", "C", "C", "C", "C", "C", "C", "C", "C", "C", "C", "C", "C", "C", "C", "C", "C", "C", "As", "As", "As", "As", "Ni", "Ni", "Ni", "As", "As", "Ni", "As", "As", "Ni", "As", "As", "Ni", "As", "As", "Ni", "As", "As", "Ni", "As", "As"], "cartesian_positions_angstrom": [[-3.89, 7.257, -13.044], [-0.009, 6.317, -11.735], [-2.65, 3.791, -11.653], [-2.516, 8.845, -11.661], [-2.298, 6.309, -11.591], [0.126, 3.976, -11.594], [-0.249, 1.022, -11.588], [-0.001, 6.733, -9.752], [-2.52, 8.376, -9.729], [-0.004, 1.695, -9.713], [0.009, 3.326, -9.712], [-2.519, 3.33, -9.705], [-2.516, 6.753, -9.69], [-3.778, 6.375, -8.916], [-1.262, 8.729, -8.915], [-1.256, 3.693, -8.921], [-1.265, 1.348, -8.918], [-1.253, 6.379, -8.913], [1.263, 3.689, -8.909], [-3.778, 5.034, -8.105], [1.261, 5.037, -8.106], [-1.259, 5.034, -8.104], [-1.261, 2.518, -7.92], [-1.255, 7.553, -7.919], [1.257, 2.516, -7.919], [-2.52, 5.04, -7.176], [0.002, 5.034, -7.181], [-5.035, 5.032, -7.176], [-2.517, 2.515, -7.068], [-2.519, 7.554, -7.069], [0.0, 2.518, -7.067], [-2.516, 3.791, -6.235], [-0.003, 3.793, -6.23], [-2.516, 8.825, -6.228], [0.002, 6.276, -6.232], [-0.002, 1.243, -6.232], [-2.517, 6.283, -6.229], [-3.772, 3.794, -5.341], [1.258, 3.788, -5.342], [1.259, 6.277, -5.34], [-1.261, 3.792, -5.339], [-1.256, 6.282, -5.341], [-3.779, 6.28, -5.342], [-1.259, 2.516, -4.456], [-1.259, 7.555, -4.456], [1.259, 2.517, -4.455], [-3.777, 5.037, -4.444], [-1.259, 5.037, -4.446], [1.259, 5.032, -4.445], [0.0, 0.0, -3.561], [0.0, 2.518, -3.561], [0.0, 5.036, -3.561], [0.0, 7.553, -3.561], [-2.518, 5.036, -3.561], [-2.518, 7.553, -3.561], [0.0, 1.259, -2.67], [0.0, 3.777, -2.67], [0.0, 6.294, -2.67], [-2.518, 3.777, -2.67], [-2.518, 6.294, -2.67], [-2.518, 8.812, -2.67], [-1.259, 8.812, -1.78], [-3.777, 6.294, -1.78], [1.259, 3.777, -1.78], [-1.259, 1.259, -1.78], [-1.259, 3.777, -1.78], [-1.259, 6.294, -1.78], [-3.777, 5.036, -0.89], [-3.777, 7.553, -0.89], [1.259, 5.036, -0.89], [-1.259, 2.518, -0.89], [-1.259, 5.036, -0.89], [-1.259, 7.553, -0.89], [0.0, 7.553, 0.0], [-2.518, 5.036, 0.0], [-2.518, 7.553, 0.0], [0.0, 0.0, 0.0], [0.0, 2.518, 0.0], [0.0, 5.036, 0.0], [-2.518, 3.777, 0.89], [-2.518, 6.294, 0.89], [-2.518, 8.812, 0.89], [0.0, 1.259, 0.89], [0.0, 3.777, 0.89], [0.0, 6.294, 0.89], [-1.259, 1.259, 1.78], [-1.259, 3.777, 1.78], [-1.259, 6.294, 1.78], [-1.259, 8.812, 1.78], [-3.777, 6.294, 1.78], [1.259, 3.777, 1.78], [-1.259, 2.518, 2.67], [-1.259, 5.036, 2.67], [-1.259, 7.553, 2.67], [-3.777, 5.036, 2.67], [-3.777, 7.553, 2.67], [1.259, 5.036, 2.67], [0.0, 0.0, 3.561], [0.0, 2.518, 3.561], [0.0, 5.036, 3.561], [-2.518, 2.518, 3.561], [-2.518, 5.036, 3.561], [-2.518, 7.553, 3.561], [-0.001, 1.259, 4.406], [-0.003, 6.293, 4.404], [-2.515, 6.294, 4.405], [-2.514, 8.812, 4.502], [-2.52, 3.777, 4.5], [-0.002, 3.776, 4.504], [-3.774, 6.297, 5.251], [-1.255, 6.293, 5.259], [-1.265, 1.258, 5.253], [-1.256, 8.812, 5.434], [1.26, 3.779, 5.43], [-1.264, 3.773, 5.431], [-1.254, 7.466, 6.249], [-3.782, 5.125, 6.24], [-3.776, 7.473, 6.245], [-1.263, 2.431, 6.246], [1.26, 5.118, 6.247], [-1.26, 5.114, 6.252], [-0.001, 2.057, 7.022], [0.0, 5.483, 7.038], [-2.515, 7.118, 7.045], [-2.526, 5.485, 7.041], [0.0, 0.432, 7.062], [-0.0, 7.116, 7.083], [-0.222, 2.502, 8.923], [-2.271, 7.787, 8.92], [-2.648, 4.835, 8.923], [0.131, 5.02, 8.985], [-2.522, 10.036, 8.993], [-2.511, 2.494, 9.067], [-3.668, 6.589, 10.376], [-2.541, 9.932, 11.328], [-2.282, 2.609, 11.42], [0.199, 5.336, 11.708], [0.138, 2.948, 11.896], [-2.143, 5.772, 11.991], [-3.457, 4.053, 12.907], [-2.25, 7.367, 13.842], [0.487, 5.152, 14.016], [0.441, 2.803, 14.207], [-4.641, 5.489, 14.398], [-1.903, 3.274, 14.572], [-0.696, 6.589, 15.506], [-2.01, 4.87, 16.423], [0.744, 2.658, 16.518], [-4.353, 5.306, 16.707], [-1.871, 8.033, 16.994], [0.906, 5.745, 17.085]]}}], "notes_on_the_results": {"notes": ["the search could add or remove atoms at the chemical potentials given, as if from a reservoir, and the interface energy includes what that gained; had the two crystals been their only source, with pure elements left over, the same cells would give 3.08 J/m², or less if those elements reacted in turn"]}, "run_times": ["structure search with the learned potential PET-MAD, 6 runs (122 to 226 atoms): 736 to 1,737 s each on 16 vCPUs (AMD EPYC, Intel Xeon).", "r²SCAN relaxation in our DFT code (151 atoms): 240 s on 16 vCPUs (AMD EPYC).", "r²SCAN single point in our DFT code (151 atoms): 400 s on 16 vCPUs (AMD EPYC)."]}